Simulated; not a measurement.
{"film": "amorphous SiO₂ of low density", "gas": "H₂", "method": "Plane-wave PAW DFT in VASP 6.6.1, at Γ, in fixed periodic cells with one neutral molecule or atom of the gas. The learned potential PET-MAD-S 1.6, with D3, proposed the sites and paths, and chose the optimiser's steps. Any structure here was then relaxed on r²SCAN+rVV10's own forces, with a cutoff of 400 eV and VASP's standard PAW datasets for most non-metals. Those settings also gave the vibrations, and leave multiple bonds such as N₂'s about 1% too long. Energies are single points at those structures, with more accurate datasets and a cutoff of 600 eV, in r²SCAN+rVV10, rev-vdW-DF2, PBE0-D3(BJ) and r²SCAN. The last lacks long-range dispersion, and any of them may prefer another site or path than the first's. Spin is assumed to be absent. Energies have no zero-point or thermal term, unless they say so.", "cells": "The film is modelled by 5 periodic cells, with no surface, which were chosen from 12 for a low energy and a wide gap. Each was built from chosen groups, with no dangling bond, by Wooten, Winer and Weaire's bond switching on our own rough springs, at a chosen 1.8 g/cm³, so its chemistry is assumed, and a deposited film has more defects. The learned potential PET-MAD-S 1.6 then relaxed each, with or without a brief anneal, and kept whichever of 60 or more local disturbances lowered it, and r²SCAN+rVV10 relaxed it to zero stress. This case tried 5 of them, with their atoms relaxed again in VASP.", "check_against_measurements": "This case has no verdict of its own. r²SCAN+rVV10's medians, with zero-point energy, were compared with measurements by marks that were set beforehand. For He, Ne, H₂, O₂, Ar and N₂ in plain, melt-quenched amorphous SiO₂ they're 0.07 eV from silica glass's heats of solution on average, and five bind too strongly. That passes the mark of 0.1 eV, but is 64% of their mean size, so it shows little more than that they're small. SiO₂ of ordinary density that was built by bond switching does the same.", "known_errors": "These are in r²SCAN+rVV10, with percentages of the values' mean size. A case's cells scatter by 0.12 eV (33%) on average, as a standard deviation, so a median of five is itself rough. In cells of 22 films, nearly all of light elements, eight k-points, relaxing at the final settings, or single points in a second code (our DFT code) each moved the value by at most 0.006 eV (under 2%) on average, as did eight copies of the cell with one molecule, in the learned potential. A harder search from another seed found a site more than 0.05 eV lower in 1 of 30 cells, by 0.38 eV (57% of that one).", "film_alone": {"atoms_in_a_cell": {"Si": 36, "O": 72}, "density_g_per_cm3": 1.95, "median_gap_at_Γ_eV": {"r²SCAN+rVV10": 6.31, "rev-vdW-DF2": 5.48, "PBE0-D3(BJ)": 8.24, "r²SCAN": 6.42}}, "definitions": "A cell's energy of solution is that of moving one molecule or atom from the vacuum to the lowest site found in that cell, and is negative where it binds. The gas has to stay whole, with no new covalent bond, though it may bind to a metal's ion, and H₂O, NH₃, HF and H₂ to any cation. The potential relaxed it from dozens of starts in each cell, and r²SCAN+rVV10 from the lowest few of those. A real film also has rare sites that cells so small lack, which could hold the first of a gas more tightly. The gas's vibrations are harmonic, with the film held. One whose force constant is negative or under 0.05 eV/Å² is listed as soft, and is raised to that wherever it's used. The film's strain energy is that of its atoms as they stand, with the gas taken away, minus the relaxed film's. Two of the film's atoms count as bonded up to 0.33 Å beyond their covalent radii's sum, but not a metal to a metal, Si or Ge, nor two cations that only share an edge. A bond is listed as broken or made only if their distance also changes by more than 0.5 Å.", "cells_with_a_value": 5, "free_gas_in_r²SCAN+rVV10": {"bonds_Å": [0.742], "wavenumbers_per_cm": [4400]}, "median_energy_of_solution_eV": {"r²SCAN+rVV10": -0.11, "rev-vdW-DF2": -0.12, "PBE0-D3(BJ)": -0.14, "r²SCAN": -0.04}, "methods_with_dispersion_agree": {"on_the_sign": true, "spread_eV": 0.03, "as_a_percent_of_r²SCAN+rVV10's": 27}, "r²SCAN+rVV10's_median_with_the_gas's_zero-point_energy_eV": -0.06, "by_cell": {"cell 1": {"energy_above_the_free_gas_eV": {"r²SCAN+rVV10": -0.12, "rev-vdW-DF2": -0.12, "PBE0-D3(BJ)": -0.15, "r²SCAN": -0.05}, "r²SCAN+rVV10": {"zero-point_energy_above_the_free_gas's_eV": 0.05, "gas's_wavenumbers_per_cm": ["soft", 140, 200, 210, 250, 4350], "gas's_bonds_Å": [0.746], "nearest_contacts_Å": "H···O 2.75, H···O 2.81, H···O 2.97, H···O 3.09, H···O 3.10, H···O 3.22", "gas's_Bader_charge": 0.01, "from_its_centre_to_the_untouched_film's_nearest_atom_Å": 3.05, "film's_largest_move_Å": "O 0.02", "film's_strain_energy_eV": 0.0, "film's_bonds_changed": "none", "gas's_atoms_from_its_centre_Å": "H -0.36 -0.01 0.08; H 0.36 0.01 -0.08", "film's_atoms_within_4_Å_of_that_centre": "O 2.79 0.93 0.85; O -2.72 1.45 -0.40; O -0.61 -0.14 3.16; O -1.90 -1.96 1.71; O -0.71 3.19 -0.07; O -0.68 2.24 2.38; O -1.33 2.13 -2.34; O 3.18 -0.96 -0.91; Si -1.95 2.75 -0.99; Si -0.91 -1.69 2.97; O 0.56 -2.32 2.70; Si -0.04 3.33 1.39; Si 0.06 1.28 3.43; O 1.57 3.18 1.31; Si 2.52 2.05 1.98; O 1.67 1.35 3.18; Si 3.85 -0.12 0.29"}}, "cell 2": {"energy_above_the_free_gas_eV": {"r²SCAN+rVV10": -0.1, "rev-vdW-DF2": -0.09, "PBE0-D3(BJ)": -0.11, "r²SCAN": 0.0}, "r²SCAN+rVV10": {"zero-point_energy_above_the_free_gas's_eV": 0.08, "gas's_wavenumbers_per_cm": [180, 220, 240, 340, 370, 4370], "gas's_bonds_Å": [0.745], "nearest_contacts_Å": "H···O 2.54, H···O 2.61, H···O 2.89, H···O 2.92, H···O 2.92, H···O 2.99", "gas's_Bader_charge": 0.01, "from_its_centre_to_the_untouched_film's_nearest_atom_Å": 2.75, "film's_largest_move_Å": "O 0.05", "film's_strain_energy_eV": 0.01, "film's_bonds_changed": "none", "gas's_atoms_from_its_centre_Å": "H -0.14 -0.32 0.13; H 0.14 0.32 -0.13", "film's_atoms_within_4_Å_of_that_centre": "O 2.54 1.07 -0.51; O 0.63 -2.73 0.79; O -2.86 0.51 -0.58; O -1.91 1.59 1.64; O -1.97 -1.61 -1.71; O 1.44 -0.03 -2.72; O 2.13 0.95 2.16; O -0.20 0.31 3.20; Si -2.62 1.86 0.23; Si -2.67 -0.18 -2.00; Si 2.79 0.16 -1.86; O -1.69 2.87 -0.64; O -1.71 0.72 -2.93; Si 1.39 -0.03 3.21; Si 3.23 1.05 0.99; Si -1.09 1.65 3.03; O 1.73 -1.56 2.79; O 0.94 3.32 -1.19; Si 1.93 -2.79 1.77; O 3.40 -1.25 -1.33; Si -0.47 3.92 -0.63"}}, "cell 3": {"energy_above_the_free_gas_eV": {"r²SCAN+rVV10": -0.11, "rev-vdW-DF2": -0.14, "PBE0-D3(BJ)": -0.15, "r²SCAN": -0.04}, "r²SCAN+rVV10": {"zero-point_energy_above_the_free_gas's_eV": 0.05, "gas's_wavenumbers_per_cm": ["soft", "soft", 170, 210, 230, 4360], "gas's_bonds_Å": [0.746], "nearest_contacts_Å": "H···O 2.77, H···O 2.93, H···O 3.32, H···O 3.34, H···O 3.42, H···Si 3.50", "gas's_Bader_charge": 0.01, "from_its_centre_to_the_untouched_film's_nearest_atom_Å": 3.11, "film's_largest_move_Å": "O 0.02", "film's_strain_energy_eV": 0.0, "film's_bonds_changed": "none", "gas's_atoms_from_its_centre_Å": "H -0.07 -0.01 0.37; H 0.07 0.01 -0.37", "film's_atoms_within_4_Å_of_that_centre": "O -0.55 -0.02 -3.06; O 2.08 0.35 2.33; O -3.30 0.68 0.66; O -2.79 0.87 -1.88; O 1.29 -3.26 -0.20; O -0.89 -3.22 1.20; O 3.56 -0.30 0.18; Si 3.30 0.78 1.36; O -2.31 2.94 -0.36; Si -1.80 1.01 -3.15; Si -3.31 1.70 -0.59; O 3.04 2.18 0.61; Si -0.20 -3.86 -0.13; O -0.95 -3.57 -1.51"}}, "cell 4": {"energy_above_the_free_gas_eV": {"r²SCAN+rVV10": -0.11, "rev-vdW-DF2": -0.11, "PBE0-D3(BJ)": -0.14, "r²SCAN": -0.04}, "r²SCAN+rVV10": {"zero-point_energy_above_the_free_gas's_eV": 0.05, "gas's_wavenumbers_per_cm": ["soft", 140, 160, 190, 220, 4360], "gas's_bonds_Å": [0.746], "nearest_contacts_Å": "H···O 2.87, H···O 2.95, H···O 3.01, H···O 3.19, H···O 3.25, H···O 3.28", "gas's_Bader_charge": 0.0, "from_its_centre_to_the_untouched_film's_nearest_atom_Å": 3.14, "film's_largest_move_Å": "O 0.10", "film's_strain_energy_eV": 0.0, "film's_bonds_changed": "none", "gas's_atoms_from_its_centre_Å": "H -0.01 -0.33 -0.17; H 0.01 0.33 0.17", "film's_atoms_within_4_Å_of_that_centre": "O 1.75 -2.60 -0.09; O 0.10 3.03 -1.00; O -2.33 -2.15 0.41; O -3.15 0.37 0.67; O 1.63 -1.57 2.34; O 2.03 1.53 -2.12; O -1.89 -0.79 2.65; Si -2.91 -1.03 1.43; O -0.21 1.01 -3.28; Si 2.62 -1.96 1.13; O 3.50 -0.73 0.53; O -2.45 2.67 -0.32; Si 1.36 0.69 -3.34; Si 1.68 2.97 -1.43; O 1.62 -0.88 -3.24; Si -1.47 3.36 -1.37"}}, "cell 5": {"energy_above_the_free_gas_eV": {"r²SCAN+rVV10": -0.12, "rev-vdW-DF2": -0.13, "PBE0-D3(BJ)": -0.14, "r²SCAN": -0.04}, "r²SCAN+rVV10": {"zero-point_energy_above_the_free_gas's_eV": 0.05, "gas's_wavenumbers_per_cm": ["soft", "soft", 170, 190, 250, 4370], "gas's_bonds_Å": [0.746], "nearest_contacts_Å": "H···O 2.87, H···O 3.04, H···O 3.07, H···O 3.11, H···O 3.12, H···O 3.13", "gas's_Bader_charge": 0.0, "from_its_centre_to_the_untouched_film's_nearest_atom_Å": 3.11, "film's_largest_move_Å": "O 0.03", "film's_strain_energy_eV": 0.0, "film's_bonds_changed": "none", "gas's_atoms_from_its_centre_Å": "H -0.31 0.03 -0.21; H 0.31 -0.03 0.21", "film's_atoms_within_4_Å_of_that_centre": "O -0.93 -2.62 1.45; O 1.06 -1.34 2.66; O -0.28 3.05 -0.77; O 2.18 1.92 -1.32; O 0.18 0.21 -3.21; O -2.06 -2.48 -0.86; O -2.99 -0.97 1.21; O 0.02 -2.35 -2.45; O -1.33 -0.41 3.11; Si -2.35 -2.39 0.72; Si 0.50 -2.77 2.16; O 0.66 1.20 3.30; O 2.54 1.98 1.55; Si 0.19 -0.30 3.56; Si 1.09 3.09 -1.67; Si 0.50 -1.34 -3.59; Si -0.96 -3.36 -1.67; Si -2.87 -0.39 2.73; O 1.56 -3.49 1.16"}}}, "run_times": ["r²SCAN+rVV10 relaxation and vibrations of the free gas, in VASP (2 atoms): 198 s on 16 vCPUs (AMD EPYC).", "single points in r²SCAN+rVV10, then rev-vdW-DF2, then r²SCAN, then PBE0-D3(BJ), in VASP, 16 runs (2 to 110 atoms): 162 to 2,190 s each on 16 vCPUs (AMD EPYC, Intel Xeon).", "r²SCAN+rVV10 relaxation of the film alone, in VASP, 5 runs (108 atoms): 182 to 556 s each on 16 vCPUs (AMD EPYC, Intel Xeon).", "the search for sites and paths with the learned potential PET-MAD-S 1.6, 5 runs (110 atoms): 2,842 to 4,484 s each on 16 vCPUs (AMD EPYC).", "r²SCAN+rVV10 relaxation of the gas at a site, in VASP, 20 runs (110 atoms): 140 to 603 s each on 16 vCPUs (AMD EPYC, Intel Xeon).", "r²SCAN+rVV10 search for the saddle at a top, in VASP, 55 runs (110 atoms): 304 to 3,197 s each on 16 vCPUs (AMD EPYC, Intel Xeon).", "r²SCAN+rVV10 relaxations from both sides of the highest top, in VASP, 5 runs (110 atoms): 526 to 1,769 s each on 16 vCPUs (AMD EPYC, Intel Xeon).", "single points in r²SCAN+rVV10, in VASP, 10 runs (108 atoms): 225 to 426 s each on 16 vCPUs (AMD EPYC, Intel Xeon).", "r²SCAN+rVV10 vibrations of the gas in the held film, in VASP, 10 runs (110 atoms): 552 to 962 s each on 16 vCPUs (AMD EPYC)."]}